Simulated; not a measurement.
{"formula": "Ca3Al2O6", "space_group": "I4/mmm", "property": "point defect", "of": {"defect": "interstitial Al"}, "method": {"name": "DD-RSH-CAM supercell at one k-point, with the atoms held where r²SCAN left them after a search in PBEsol, and corrected for its size", "program": "VASP 6.6.1, with our DFT code for the band gap and the permittivities, and pydefect 0.10.1 for the correction"}, "notes": ["Charges from +3 to +1 were calculated, in a supercell of 99 atoms whose images lie 11.0 Å apart. There, at one mean-value k-point, away from Γ, VASP relaxed eight defect structures with PBEsol, and then, with r²SCAN, the best at each charge that the defect held. A relaxation stops, often at its first step in the second functional, once it is predicted to gain under 4 meV more in the first or 8 meV in the second, and that gain is counted. One that runs out of steps may have up to 50 meV left. The size correction (after Kumagai and Oba) uses a static permittivity of 12.1 to 17.3 by axis.", "VASP then ran DD-RSH-CAM on four of the defect's structures and on the perfect cell, with the atoms held. Those are the states that were stable in r²SCAN or might become so, and the hybrid hasn't tested any other charge. The valence-band top is the perfect cell's highest level, moved by r²SCAN's step from its k-point to the true top, and the gap of 5.9 eV is DD-RSH-CAM's by our DFT code. DD-RSH-CAM's share of exact exchange falls from 100% at short range to 30% at long range, which is the inverse of the crystal's electronic permittivity, and is half way between at 0.3 Å.", "Each charge's spin was chosen at a k-point that splits degenerate levels, and in PBEsol unless another came close there, so a higher one may be the true one. Only its likeliest places were calculated, so a lower one may have been missed. Only the nearest neighbours are listed, so longer bonds may be left out.", "In our tests on nine oxides of Zn, Cd or main-group metals, DD-RSH-CAM's gap was always wider than the measured one, by 0.7 eV on average. So this gap may be too wide, and levels may lie nearer one edge or both than is given.", "The remaining notes are on the crystal's structure and ground state.", "The gap in r²SCAN is typically 20 to 30% too narrow, by our tests."], "caution": "Some of these results are doubtful; see the notes after them.", "structure": {"cell": {"a": 3.655, "c": 18.892}, "sites": [["Ca", "2a", 0, 0, 0], ["Ca", "4e", 0, 0, 0.1829], ["Al", "4e", 0, 0, 0.3975], ["O", "4e", 0, 0, 0.3031], ["O", "8g", 0, 0.5, 0.0832]], "relaxed_in": "r²SCAN", "starting_structure": "a calculated one from the Open Quantum Materials Database"}, "values": {"host_band_gap_eV": 5.88, "stable_charges": [3, 2, 1, 0], "further_charges_may_be_stable": true, "transition_levels": [{"charges": "+3/+2", "above_valence_band_eV": 4.5, "below_conduction_band_eV": 1.39}, {"charges": "+2/+1", "above_valence_band_eV": 4.85, "below_conduction_band_eV": 1.04}, {"charges": "+1/0", "above_valence_band_eV": null, "below_conduction_band_eV": null}]}, "ground_state": {"method": "r²SCAN", "program": "our DFT code", "energy_above_hull_meV_per_atom": 42, "magnetic_order": "none"}, "notes_on_the_results": {"notes": ["As the Fermi level rises through the gap, the defect's charge goes from +3 to +2, then +1, then 0. (+3/+2) lies 4.50 eV above the valence-band top and 1.39 eV below the conduction-band bottom. (+2/+1) lies 4.85 eV above the valence-band top and 1.04 eV below the conduction-band bottom. (+1/0) isn't settled: at a charge of 0, its electron might trap itself in so polar a crystal, and no distortion that would trap it was calculated. It isn't known whether the defect can turn negative.", "Counting from the valence-band top, the study from r²SCAN's energies, in HSE06's gap of 4.2 eV, has (+3/+2) at 3.22 eV; (+2/+1) at 3.60 eV; (+1/0) not settled. That puts (+3/+2) 0.99 eV and (+2/+1) 0.61 eV below HSE06's conduction-band bottom.", "At a charge of +3, it has 4 O at 1.75 Å. At a charge of +2, with one unpaired electron, it has 4 O at 1.74 Å. At a charge of +1, it has 4 O at 1.74 Å.", "Not every starting structure settled in the search for a distortion that traps an electron at a charge of +3, so a lower state at a charge of +2 may have been missed."], "on_the_method": {"known_error": "This sort of defect wasn't checked systematically, but donors' levels deeper than 0.1 eV were 0.4 eV from measured ones on average, and anion vacancies' 0.2 eV."}}, "run_times": {"this_property": ["Our DFT code, r²SCAN DFPT permittivity and Born charges with their ground state (11 atoms, 100 k-points, further k-points of its own for the field's response): 18 s on 4 vCPUs (Intel Xeon 6975P-C).", "Our DFT code, RPA@r²SCAN dielectric matrix at one q-point with its ground state (11 atoms, 9 k-points, 1,132 empty bands, 150 eV screening cutoff): 18 s on 16 vCPUs (Intel Xeon).", "Our DFT code, DD-RSH-CAM single point (11 atoms, 49 k-points): 20 s on 16 vCPUs (AMD EPYC).", "Our DFT code, DD-RSH-CAM's screened stand-in single point with band energies (11 atoms, 49 k-points, bands at 1 k-point): 11 s on 16 vCPUs (AMD EPYC).", "Our DFT code, r²SCAN single point (11 atoms, 100 k-points): 6 s on 4 vCPUs (Intel Xeon Platinum 8488C).", "Our DFT code, HSE06 single point with band energies (11 atoms, 49 k-points, bands at 1 k-point): 10 s on 16 vCPUs (AMD EPYC).", "Our DFT code, r²SCAN single point with band energies (11 atoms, 144 k-points, bands at 4 k-points): 5 s on 4 vCPUs (Intel Xeon 6975P-C).", "Our DFT code, r²SCAN DFPT Γ-point phonons, permittivity and Born charges with their ground state (11 atoms, 100 k-points, further k-points of its own for the field's response): 15 s on 16 vCPUs (AMD EPYC).", "pydefect, finite-size charge corrections, 18 runs: 2 to 4 s each on 4 vCPUs, summing to 46 s.", "Its runs, timed or not, include those on the perfect crystal, and the semilocal search for the defect's structures."]}}